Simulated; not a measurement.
{"series": "SiH4* + I* → SiH3* + HI* on NbSi₂(10-12)", "what_changes": "the layer that covers the face", "about": "These values are gathered from the members' own records, and the series may have further members that aren't given here. A pair of members is compared in the methods that have both. The methods disagree on it if two put it in opposite orders, each by more than any stated margin, and it's otherwise too close to tell if one is within that margin. Signs are counted likewise. A percentage is null where the mean size is within the margin. Agreement between methods doesn't show that they're right.", "quantities": [{"quantity": "the top above the reactants, in eV", "methods_and_checks": ["Plane-wave PAW DFT. rev-vdW-DF2 made the structures and vibrations, from starts that learned potentials proposed, and r²SCAN+rVV10, optB88-vdW and RPBE are single points on those structures. optB88-vdW is close kin to rev-vdW-DF2, so their agreement shows little. RPBE has no dispersion, so it binds large fragments too weakly, to the slab and to each other. A star marks what is adsorbed. Energies are electronic, with no zero-point energy unless they say so. PET-MAD ran with D3 dispersion. A covered cell keeps its whole layer, and no barrier to getting through that is counted. Against 15 barriers of small molecules on Ru, Rh, Ir and NiAl, derived from measurements (three are those of functionals that match molecular beams, one of them RPBE), the mean absolute error was 0.41 eV (46% of the mean size) in rev-vdW-DF2, 0.50 (55%) in r²SCAN+rVV10, 0.35 (39%) in optB88-vdW and 0.16 (18%) in RPBE. On average rev-vdW-DF2 put the 7 from the gas 0.56 eV (77%) too low, the 5 splittings on the surface 0.29 eV (31%) too low and the 3 recombinations 0.28 eV (22%) too high. In rev-vdW-DF2, 29 differences between them of over 0.2 eV (0.87 on average) were 58% off, and 86% had the right sign. So rev-vdW-DF2 missed our pass mark (0.2 eV and 25%, with differences under 50% off and 85% right in sign). RPBE met it. Trends between faces are barely tested. No measured case had a halogen, a precursor or a large ligand, or was on Mo or a silicide. That check is of clean faces. Among spectators only two values were checked, water's binding among O on Ru and CO's barrier to burning among O on Rh (with 0.44 of a layer, against the measured 0.5), and the mean absolute error was 0.18 eV (20% of the mean size) in rev-vdW-DF2, 0.33 (37%) in r²SCAN+rVV10, 0.18 (21%) in optB88-vdW and 0.27 (30%) in RPBE. These are too few for a pass."], "members": [{"member": "none", "r²SCAN+rVV10": 1.81, "optB88-vdW": 1.61, "RPBE": 1.56}, {"member": "I*, 8 in the cell, or 5.2 a nm²", "note": "Its own record lists doubts. ", "rev-vdW-DF2": 2.24, "r²SCAN+rVV10": 2.47, "optB88-vdW": 2.29, "RPBE": 2.39}]}]}